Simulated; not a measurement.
{"formula": "MgZn7Se8", "space_group": "F-43m", "property": "self-trapping of a carrier as a small polaron", "of": {"carrier": "hole"}, "method": {"name": "r²SCAN supercell at one k-point, searched from several distortions in PBEsol, with the carrier's self-interaction avoided by taking its energy from an orbital of the distorted, neutral cell and its forces from a run with a twentieth of it", "program": "VASP 6.6.1, with our DFT code for the permittivities", "known_error": "In 34 cases in oxides and halides, of which only three were free holes, it agreed with measurement on whether a carrier traps itself."}, "notes": ["Only a few of the crystal's bonds and sites were distorted, so a trap elsewhere isn't ruled out.", "The remaining notes are on the crystal's structure and ground state.", "The gap in r²SCAN is typically 20 to 30% too narrow, by our tests."], "caution": "Some of these results are doubtful; see the notes after them.", "structure": {"cell": {"a": 11.402}, "sites": [["Mg", "4a", 0, 0, 0], ["Zn", "4b", 0.5, 0.5, 0.5], ["Zn", "24g", 0, 0.25, 0.25], ["Se", "16e", 0.128, 0.128, 0.128], ["Se", "16e", 0.6251, 0.6251, 0.6251]], "relaxed_in": "r²SCAN", "starting_structure": "an ordered model of a disordered alloy, made by putting other elements into a structure from the Materials Project or the Crystallography Open Database and relaxing it with the learned potential PET-OMat"}, "values": {"trapping_energy_eV": 0.0}, "ground_state": {"method": "r²SCAN", "program": "our DFT code", "energy_above_hull_meV_per_atom": 9, "magnetic_order": "none"}, "notes_on_the_results": {"notes": ["The supercell has 64 atoms, and its images lie 11.4 Å apart. In that cell, at one mean-value k-point, away from Γ, VASP relaxed four starting distortions with PBEsol, in which none bound the hole, and then the likeliest of them with r²SCAN. In r²SCAN, at that k-point, the undistorted cell's highest filled orbital is 80% on Se and 20% on Zn, counting only what lies within spheres about the atoms.", "No self-trapped hole was found. From the likeliest starting structure it spread too far to count as localised in both functionals, even when the forces that it exerts on the atoms were artificially increased. So the trapping energy is given as 0. A large polaron, wider than the cell, isn't ruled out.", "A starting distortion around a single atom was calculated for Se, and for no other element. The valence-band top is mixed with Zn's 3d levels, which r²SCAN puts too high. That favours a free hole, so a hole that would trap itself may have been missed."]}, "run_times": {"this_property": ["Our DFT code, r²SCAN single point (16 atoms, 3×3×3 k-mesh): 11 s on 4 vCPUs (AMD EPYC).", "Our DFT code, r²SCAN DFPT Γ-point phonons, permittivity and Born charges with their ground state (16 atoms, 4×4×4 k-mesh, further k-points of its own for the field's response): 81 s on 16 vCPUs (AMD EPYC).", "pydefect, finite-size charge corrections: 3 s on 4 vCPUs (AMD EPYC)."]}}